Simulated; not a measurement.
{"formula": "La2AlRhO6", "space_group": "Fm-3m", "property": "relaxed structure and formation energy", "method": {"name": "r²SCAN", "program": "dft", "known_error": "On oxides and halides in our tests, it missed measured formation enthalpies by 0.07 eV per atom and volumes by 1% on average. Its competing phases and elements may have used any of our builds. Put on one zero, their energies agreed within 0.13 meV per atom in nine of ten, but about one magnetic run in fifty ended in another state."}, "notes": ["A learned potential took the relaxation's first steps, and DFT finished it. No distortion of lower symmetry was looked for, except any that an order of spins or orbitals brings, so the crystal may be unstable against one.", "The hull is built from a list of measured and predicted phases of these elements, in the same method. Most of those were relaxed by a learned potential and then loosely by DFT, which in a few left the potential's cell as it was.", "In our tests the cohesive energies of 22 transition metals missed by 0.4 eV per atom on average, and a compound carries its elements' errors in proportion.", "The formation energy is relative to double hcp La, fcc Al, fcc Rh and O₂ molecules.", "Our list of phases has no other structure of this formula, so none was compared.", "In our tests on compounds of Rh, Ir, Pd, Pt or Au with oxygen or a halogen, the gap in r²SCAN was typically 30 to 50% narrower than HSE06's, which may itself be too wide."], "values": {"formation_energy_eV_per_atom": -2.938, "energy_above_hull_meV_per_atom": 66, "cohesive_energy_eV_per_atom": 6.33, "band_gap_eV": 1.83, "gap_is_direct": true, "least_direct_gap_eV": 1.83, "density_g_per_cm3": 7.25, "volume_Å3_per_atom": 11.54, "magnetic_order": "none", "dimensions_of_bonding": 3, "is_polar": false, "nearest_neighbours_Å": {"Al–O": 1.87, "Rh–O": 2.0, "La–O": 2.73}, "neighbours": {"La": "12 O at 2.73 Å [LaO₁₂ cuboctahedron]", "Al": "6 O at 1.87 Å [AlO₆ octahedron]", "Rh": "6 O at 2.00 Å [RhO₆ octahedron]", "O": "1 Al at 1.87 Å, 1 Rh at 2.00 Å (Al–O–Rh 180°) and 4 La at 2.73 Å"}, "shortest_distances_of_other_pairs_Å": {"La–Al": 3.35, "La–Rh": 3.35, "La–La": 3.86, "Al–Rh": 3.86}, "lowest_mixture_of_other_formulas": [{"formula": "LaAlO3", "space_group": "R-3c", "share_of_atoms": 0.5, "formation_energy_eV_per_atom": -3.617, "structure_is_from": "the Materials Project"}, {"formula": "LaRhO3", "space_group": "Pnma", "share_of_atoms": 0.5, "formation_energy_eV_per_atom": -2.389, "structure_is_from": "the Materials Project"}], "energy_above_that_mixture_meV_per_atom": 66}, "structure": {"cell": {"a": 7.728}, "sites": [["La", "8c", 0.25, 0.25, 0.25], ["Al", "4a", 0, 0, 0], ["Rh", "4b", 0.5, 0.5, 0.5], ["O", "24e", 0.2415, 0, 0]], "relaxed_in": "r²SCAN", "before_relaxation": {"source": "a calculated one from the Alexandria database", "space_group": "Fm-3m", "cell": {"a": 7.789}, "sites": [["La", "8c", 0.25, 0.25, 0.25], ["Al", "4a", 0, 0, 0], ["Rh", "4b", 0.5, 0.5, 0.5], ["O", "24e", 0.2411, 0, 0]]}}, "notes_on_the_results": {"notes": ["Through its 12 O, La shares faces with 6 La, 4 Al and 4 Rh, and corners with 12 La. Through its 6 O, Al shares faces with 8 La, and corners with 6 Rh. Through its 6 O, Rh shares faces with 8 La, and corners with 6 Al.", "No moments survive from a start with parallel spins.", "The band gap is direct, at X."]}, "run_times": {"relaxation_and_ground_state": ["The learned potential PET-MAD, first guess at the structure, which DFT may not use (10 atoms): 17 s on 4 vCPUs (AMD EPYC).", "r²SCAN single point, 2 runs (10 atoms): 7 s (5×5×5 k-mesh, spin-polarised) and 10 s (7×7×7 k-mesh) on 4 vCPUs (AMD EPYC).", "r²SCAN relaxation (10 atoms, 5×5×5 k-mesh, 5 steps): 10 s on 4 vCPUs (AMD EPYC).", "r²SCAN single point with band energies, 2 runs (10 atoms, 5×5×5 k-mesh): 5 s (bands at 4 k-points) and 7 s (bands at 33 k-points) on 4 vCPUs (AMD EPYC).", "Together these used 3.7 vCPU-minutes."]}}